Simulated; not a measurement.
{"formula": "C11H7ClO3", "space_group": "P-1", "property": "effective masses", "method": {"name": "r²SCAN+rVV10 without spin–orbit coupling or phonons, as the bare bands' conductivity masses, averaged over each edge's carriers at 300 K", "program": "The DFT code and BoltzTraP2 26.3.1"}, "notes": ["A carrier's mass is the harmonic mean over directions.", "The distance to the next band is the least at one k-point, among the states within 0.1 eV of the edge.", "A density-of-states mass gives the effective density of states at 300 K, and can lie under the conductivity mass where a band isn't parabolic.", "Values are capped at 50 mₑ. A heavier mass is only rough, and the interpolation's noise can make it far too light.", "Coordinates of k are in the reciprocal axes of the conventional cell.", "The remaining notes are on the crystal's structure and ground state.", "In a crystal of molecules, the gap in r²SCAN+rVV10 was typically 35 to 45% narrower than by G₀W₀ in our tests."], "values": {"electron_mass_mₑ": 9.1, "electron_masses_by_direction_mₑ": {"at 5° from a": 3.5, "at 9° from b": 25, "normal to the ab plane": "over 50"}, "electron_density_of_states_mass_mₑ": 6.4, "effective_density_of_conduction_states_at_300_K_per_cm3": 4.1e+20, "conduction_bottom_at": "Γ", "distance_to_the_next_conduction_band_eV": 0.1, "hole_mass_mₑ": 7.9, "hole_masses_by_direction_mₑ": {"along [110]": 2.7, "at 27° from [1−10]": "over 50", "normal to the ab plane": "over 50"}, "hole_density_of_states_mass_mₑ": 11, "effective_density_of_valence_states_at_300_K_per_cm3": 9.3e+20, "valence_top_at": "zone-boundary point k = (0, 0.5, 0)", "distance_to_the_next_valence_band_eV": 0.27}, "structure": {"cell": {"a": 3.739, "b": 5.994, "c": 19.828, "alpha": 82.17, "beta": 87.91, "gamma": 86.17}, "sites": [["C", "2i", 0.0158, 0.4434, 0.4007], ["C", "2i", 0.0672, 0.6028, 0.2772], ["C", "2i", 0.1176, 0.6236, 0.345], ["C", "2i", 0.1622, 0.7737, 0.2265], ["C", "2i", 0.1697, 0.9052, 0.1105], ["C", "2i", 0.2645, 0.8218, 0.3595], ["C", "2i", 0.3159, 0.9668, 0.241], ["C", "2i", 0.3264, 0.0984, 0.1187], ["C", "2i", 0.365, 0.9892, 0.3091], ["C", "2i", 0.3943, 0.2645, 0.059], ["C", "2i", 0.4264, 0.1396, 0.1858], ["H", "2i", 0.054, 0.5424, 0.7373], ["H", "2i", 0.1058, 0.6926, 0.6197], ["H", "2i", 0.0924, 0.8659, 0.0615], ["H", "2i", 0.171, 0.4882, 0.5626], ["H", "2i", 0.249, 0.3706, 0.4295], ["H", "2i", 0.4836, 0.1389, 0.3207], ["H", "2i", 0.4561, 0.5913, 0.9312], ["O", "2i", 0.0935, 0.7445, 0.1608], ["O", "2i", 0.2939, 0.2502, 0.0019], ["O", "2i", 0.408, 0.6981, 0.8037], ["Cl", "2i", 0.3227, 0.8579, 0.4438]], "relaxed_in": "r²SCAN+rVV10", "starting_structure": "a measured one from the Crystallography Open Database"}, "ground_state": {"method": "r²SCAN+rVV10", "program": "dft", "energy_above_hull_meV_per_atom": 288, "magnetic_order": "none"}, "notes_on_the_results": {"notes": ["Electrons, whose edge lies at Γ: 3.49 mₑ at 5° from a, 24.8 at 9° from b and 270 normal to the ab plane, with a harmonic mean of 9.09. Their density-of-states mass, with all bands and valleys, is 6.44 mₑ. At the edge's own wavevector, the next band lies 0.11 eV higher. Among the states within 0.1 eV of the edge, that vertical distance falls to about 0.10 eV.", "Holes, whose edge lies at the zone-boundary point k = (0, 0.5, 0): 2.66 mₑ along [110], 350 at 27° from [1−10] and 6300 normal to the ab plane, with a harmonic mean of 7.93. Their density-of-states mass, with all bands and valleys, is 11.1 mₑ. At the edge's own wavevector, the next band lies 0.44 eV lower. Among the states within 0.1 eV of the edge, that vertical distance falls to about 0.27 eV."], "on_the_method": {"known_error": "We have no test on crystals of molecules or on bands as narrow as its electrons' and holes', whose masses depend strongly on the functional, and whose real carriers often hop as small polarons."}}, "run_times": {"this_property": ["r²SCAN+rVV10 single point with band energies, 4 runs (44 atoms, 24 k-points): from 20 s (bands at 71 k-points) to 56 s (bands at 320 k-points) on 16 vCPUs (Intel Xeon), summing to 2.5 min.", "BoltzTraP2, band interpolation and Boltzmann transport (44 atoms, 7 bands, 334 irreducible k-points): 5 s on 4 vCPUs (AMD EPYC).", "Together these used 40 vCPU-minutes."]}}